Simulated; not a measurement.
{"formula": "Sr2ZnBiN", "space_group": "P2_1/m", "property": "phonon spectrum", "method": {"name": "harmonic phonons by finite displacements in r²SCAN+rVV10", "program": "The DFT code for the forces and phonopy 4.13 for the interpolation, with our own scripts for the force constants and sums", "known_error": "In our tests of r²SCAN on insulators without moments, the highest optical frequency at Γ, without any longitudinal shift, was typically 1.3% from the measured one (91 crystals) and the entropy at 298 K 1.2% (62), with nine in ten within about 6 and 4%, but one soft polar mode was 30% too low."}, "notes": ["The force constants are from frozen waves at 8 distinct wavevectors, on a superlattice that is at least 8 Å across.", "The LO–TO splitting is from Born charges and ε∞ found by perturbation theory with r²SCAN.", "The optical frequencies at Γ are without the shift of the longitudinal modes.", "On a superlattice under 10 Å across the displacements may be off by 5% or more, since it has few of the long waves on which they rest.", "The sums over the modes are given whether or not the crystal survives to each temperature, and leave out anharmonicity and thermal expansion.", "An instability between the calculated wavevectors could be missed, as could a weak one to a uniform strain.", "The Debye temperature is that of a Debye spectrum with the same mean frequency, and can lie far from the usual one, which rests on the sound waves.", "The dispersion's lines are in the reciprocal axes of the conventional cell, and run from Γ up to the wave that doubles the primitive cell. A point with * is interpolated, which is least sure for the lowest branches, and can make a real mode imaginary. At ζ = 0 the longitudinal modes have their shift for that direction. On a superlattice under 10 Å across, a low mode with * can be off by half or more, as one was in our test of HfVGe.", "Wavevectors q are in the reciprocal axes of the conventional cell.", "The vibrations are calculated without spin–orbit coupling, which can shift them with such heavy atoms.", "The remaining notes are on the crystal's structure and ground state.", "Without spin–orbit coupling, the gap in r²SCAN+rVV10 of a compound of Pb, Bi or Po can be far wider than the real one, as it is in PbTe and Bi₂Te₃.", "With spin–orbit coupling a gap in r²SCAN+rVV10 is usually too narrow, so it needn't be nearer the real one than the gap without."], "structure": {"cell": {"a": 7.15, "b": 4.231, "c": 8.881, "beta": 108.7}, "sites": [["Sr", "2e", 0.1925, 0.25, 0.3654], ["Sr", "2e", 0.1936, 0.25, 0.969], ["Zn", "2e", 0.555, 0.25, 0.7622], ["Bi", "2e", 0.686, 0.25, 0.303], ["N", "2e", 0.834, 0.25, 0.8332]], "relaxed_in": "r²SCAN+rVV10", "starting_structure": "a guess, made by putting other elements into another crystal's structure, and relaxing or resizing it with learned potentials"}, "values": {"has_imaginary_modes": false, "highest_frequency_cm-1": 655, "optical_frequencies_at_gamma_cm-1": [50, 56, 63, 80, 83, 84, 89, 95, 97, 107, 109, 113, 125, 127, 136, 160, 163, 175, 178, 203, 216, 218, 231, 269, 274, 596, 617], "highest_longitudinal_frequency_at_gamma_cm-1": 655, "frequencies_at_zone_boundary_cm-1": {"q = (0, 0, 1/2)": [30, 40, 42, 44, 57, 59, 71, 81, 84, 91, 94, 95, 109, 110, 117, 123, 134, 136, 151, 166, 176, 177, 203, 218, 219, 228, 297, 306, 606, 616], "q = (1/2, 0, 0)": [41, 44, 45, 56, 59, 73, 74, 80, 81, 87, 91, 98, 107, 108, 115, 121, 132, 147, 153, 163, 176, 177, 204, 219, 222, 229, 258, 287, 634, 635], "q = (1/2, 0, 1/2)": [43, 43, 54, 58, 62, 65, 78, 80, 80, 82, 88, 97, 106, 112, 113, 123, 136, 145, 151, 162, 176, 176, 202, 219, 221, 231, 276, 283, 630, 634], "q = (0, 1/2, 0)": [52, 52, 69, 69, 82, 82, 86, 86, 95, 95, 101, 101, 117, 117, 120, 120, 134, 134, 137, 137, 186, 186, 209, 209, 233, 233, 307, 307, 607, 607], "q = (1/2, 1/2, 0)": [52, 52, 57, 57, 78, 78, 87, 87, 97, 97, 101, 101, 113, 113, 124, 124, 126, 126, 153, 153, 187, 187, 212, 212, 235, 235, 295, 295, 601, 601], "q = (1/2, 1/2, 1/2)": [55, 55, 58, 58, 71, 71, 85, 85, 101, 101, 103, 103, 113, 113, 122, 122, 133, 133, 146, 146, 188, 188, 209, 209, 240, 240, 295, 295, 601, 601], "q = (0, 1/2, 1/2)": [56, 56, 70, 70, 77, 77, 83, 83, 98, 98, 101, 101, 115, 115, 122, 122, 131, 131, 142, 142, 185, 185, 209, 209, 234, 234, 311, 311, 606, 606]}, "dispersion_cm-1": {"(ζ, 0, 0)": {"ζ = 0": [0, 0, 0, 50, 56, 63, 80, 83, 84, 89, 95, 97, 109, 113, 123, 125, 129, 136, 160, 163, 175, 178, 203, 216, 222, 231, 270, 274, 617, 656], "ζ = 1/4*": [24, 28, 47, 53, 59, 62, 70, 80, 85, 90, 90, 99, 110, 113, 118, 122, 131, 139, 157, 164, 176, 177, 204, 219, 220, 230, 263, 281, 621, 649], "ζ = 1/2": [41, 44, 45, 56, 59, 73, 74, 80, 81, 87, 91, 98, 107, 108, 115, 121, 132, 147, 153, 163, 176, 177, 204, 219, 222, 229, 258, 287, 634, 635]}, "(0, ζ, 0)": {"ζ = 0": [0, 0, 0, 50, 56, 63, 80, 83, 84, 89, 97, 103, 107, 109, 113, 125, 127, 136, 159, 163, 178, 178, 203, 218, 231, 269, 274, 283, 596, 617], "ζ = 1/4*": [41, 51, 52, 60, 66, 69, 77, 86, 95, 96, 101, 102, 106, 111, 122, 124, 128, 128, 150, 151, 183, 185, 203, 212, 242, 250, 281, 301, 599, 612], "ζ = 1/2": [52, 52, 69, 69, 82, 82, 86, 86, 95, 95, 101, 101, 117, 117, 120, 120, 134, 134, 137, 137, 186, 186, 209, 209, 233, 233, 307, 307, 607, 607]}, "(0, 0, ζ)": {"ζ = 0": [0, 0, 0, 50, 56, 63, 82, 83, 84, 89, 95, 104, 109, 109, 113, 125, 132, 136, 160, 163, 175, 178, 203, 216, 218, 231, 274, 324, 605, 617], "ζ = 1/4*": [19, 22, 33, 47, 57, 58, 79, 83, 83, 91, 94, 99, 108, 109, 116, 123, 135, 135, 155, 164, 176, 177, 203, 217, 218, 230, 283, 318, 605, 617], "ζ = 1/2": [30, 40, 42, 44, 57, 59, 71, 81, 84, 91, 94, 95, 109, 110, 117, 123, 134, 136, 151, 166, 176, 177, 203, 218, 219, 228, 297, 306, 606, 616]}}, "density_of_states": {"bin_width_cm-1": 40, "percent_of_modes": [2, 21, 26, 18, 8, 10, 4, 5, 0, 0, 0, 0, 0, 0, 0, 6, 0]}, "mean_frequency_cm-1": 166, "mean_frequency_by_element_cm-1": {"Sr": 116, "Zn": 162, "Bi": 78, "N": 359}, "debye_temperature_of_the_mean_frequency_K": 318, "widest_gap_cm-1": 269, "branch_groups": [{"branches": 20, "range_cm-1": [0, 165], "kinetic_energy_percent": {"Sr": 56, "Bi": 28, "Zn": 15}}, {"branches": 2, "range_cm-1": [175, 192], "kinetic_energy_percent": {"Zn": 76, "Sr": 12, "Bi": 11}}, {"branches": 6, "range_cm-1": [199, 327], "kinetic_energy_percent": {"N": 64, "Zn": 23}}, {"branches": 2, "range_cm-1": [596, 655], "kinetic_energy_percent": {"N": 91}}], "zero_point_energy_meV_per_atom": 30.9, "vibrational_free_energy_meV_per_atom": {"50 K": 30, "100 K": 25, "200 K": 2, "298 K": -32, "600 K": -178, "1000 K": -431}, "vibrational_entropy_J_per_K_mol_atoms": {"50 K": 5.6, "100 K": 14.9, "200 K": 28.5, "298 K": 37.5, "600 K": 54.2, "1000 K": 66.8}, "isochoric_heat_capacity_J_per_K_mol_atoms": {"50 K": 9.8, "100 K": 17.0, "200 K": 21.6, "298 K": 23.1, "600 K": 24.4, "1000 K": 24.7}, "isochoric_specific_heat_at_298_K_J_per_g_K": 0.25, "mean_on_site_force_constant_N_per_m": {"Sr": 78, "Zn": 136, "Bi": 93, "N": 131}, "rms_displacement_along_one_axis_at_298_K_Å": {"Sr": 0.099, "Zn": 0.102, "Bi": 0.098, "N": 0.106}, "rms_displacement_along_one_axis_at_0_K_Å": {"Sr": 0.044, "Zn": 0.046, "Bi": 0.035, "N": 0.066}, "rms_displacement_by_axis_at_298_K_Å": {"Sr": {"a": 0.098, "b": 0.102, "c": 0.098}, "Zn": {"a": 0.091, "b": 0.096, "c": 0.123}, "Bi": {"a": 0.093, "b": 0.086, "c": 0.112}, "N": {"a": 0.091, "b": 0.109, "c": 0.12}}}, "ground_state": {"method": "r²SCAN+rVV10", "program": "dft", "energy_above_hull_meV_per_atom": 0, "magnetic_order": "none"}, "notes_on_the_results": {"notes": ["The zone's boundary is listed only where a wave doubles the cell. The softest mode there has 47% of its kinetic energy on Bi, 34% on Sr and 16% on Zn, and moves the atoms mostly along a."]}, "run_times": {"this_property": ["r²SCAN+rVV10 single point, 83 runs: from 13 s (10 atoms, 256 k-points) to 55 s (20 atoms, 128 k-points) on 16 vCPUs (AMD EPYC), summing to 51 min.", "r²SCAN DFPT permittivity and Born charges with their ground state (10 atoms, 144 k-points, 686-point k-mesh for the density and further k-points of its own for the field's response): 3.5 min on 16 vCPUs (AMD EPYC).", "phonopy, phonon spectrum and thermal properties from given force constants (10 atoms): 3 s on 4 vCPUs (AMD EPYC).", "phonopy, phonon density of states from given force constants (10 atoms): 2 s on 4 vCPUs (AMD EPYC).", "phonopy, phonon dispersion from given force constants (10 atoms): 2 s on 4 vCPUs (AMD EPYC).", "Together these used 15 vCPU-hours."]}}